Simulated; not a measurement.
{"formula": "Sc4W2Ga3C3", "space_group": "C2/c", "property": "electric field gradients and quadrupole couplings", "method": {"name": "r²SCAN", "program": "dft", "known_error": "In our tests on 74 crystals, 83 quadrupole couplings of various elements lay typically 10% from the measured ones, and within 25% four times in five, though small ones can be far off."}, "notes": ["The gradients are for atoms at rest. Vzz is the tensor's principal value of largest size. A coupling is the size of eQVzz/h, for the isotope's tabulated quadrupole moment Q (Stone, IAEA, INDC(NDS)-0833, 2021). A site's number counts its element's sites in the structure's order.", "Spin–orbit coupling is left out, which can move the gradients at and beside W. In our tests it moved some heavy elements' by next to nothing, and Bi's in Bi₂Se₃ by over half.", "We haven't compared a gradient at W with measurement, so the known error doesn't cover it."], "caution": "Some of these results are doubtful; see the notes after them.", "structure": {"cell": {"a": 9.67, "b": 5.622, "c": 13.799, "beta": 104.05}, "sites": [["Sc", "8f", 0.1159, 0.072, 0.0964], ["Sc", "8f", 0.2114, 0.0905, 0.4034], ["W", "8f", 0.0623, 0.4124, 0.9255], ["Ga", "4e", 0, 0.8535, 0.25], ["Ga", "8f", 0.1351, 0.4485, 0.2477], ["C", "4c", 0.25, 0.25, 0], ["C", "8f", 0.0796, 0.261, 0.4999]], "relaxed_in": "r²SCAN", "starting_structure": "a calculated one from the Open Quantum Materials Database"}, "values": {"sites": {"Sc1": {"Vzz_1e21_V_per_m2": 1.08, "asymmetry": 0.58, "isotope": "45Sc", "quadrupole_coupling_size_MHz": 5.76, "highest_NQR_line_MHz": 1.19}, "Sc2": {"Vzz_1e21_V_per_m2": 0.93, "asymmetry": 0.63, "isotope": "45Sc", "quadrupole_coupling_size_MHz": 4.96, "highest_NQR_line_MHz": 1.02}, "W": {"Vzz_1e21_V_per_m2": 12.4, "asymmetry": 0.6}, "Ga1": {"Vzz_1e21_V_per_m2": -14.6, "asymmetry": 0.68, "Vzz_axis": "at 89° to its shortest bond (to Ga)", "isotope": "69Ga", "quadrupole_coupling_size_MHz": 60.4, "highest_NQR_line_MHz": 32.4}, "Ga2": {"Vzz_1e21_V_per_m2": -14.6, "asymmetry": 0.62, "Vzz_axis": "at 88° to its shortest bond (to Ga)", "isotope": "69Ga", "quadrupole_coupling_size_MHz": 60.2, "highest_NQR_line_MHz": 31.9}, "C1": {"Vzz_1e21_V_per_m2": -1.3, "asymmetry": 0.41}, "C2": {"Vzz_1e21_V_per_m2": 0.73, "asymmetry": 0.84}}}, "ground_state": {"method": "r²SCAN", "program": "dft", "energy_above_hull_meV_per_atom": 0, "magnetic_order": "none"}, "notes_on_the_results": {"notes": ["By Löwdin's projections, Ga1's p orbital along the axis of Vzz holds 1.06 electrons, and the two across it 0.69 each on average; Ga2's p orbital along the axis of Vzz holds 1.06 electrons, and the two across it 0.68 each on average. These counts move charge from anions to cations, so they compare only between sites with like neighbours, and to about 0.03 electron. In our tests such counts followed large changes of a gradient, but not always those of about 10%.", "At Sc1, Sc2, W, C1 and C2, a coarser mesh of k-points may change the gradient by up to a quarter, or by 0.04 × 10²¹ V/m² where it is small.", "Where the asymmetry is near 1, Vzz's sign and axis say little."]}, "run_times": {"this_property": ["r²SCAN single point with electric field gradients, 2 runs (24 atoms): 27 s (240 k-points) and 35 s (576 k-points) on 16 vCPUs (AMD EPYC).", "r²SCAN single point (24 atoms, 240 k-points): 39 s on 16 vCPUs (AMD EPYC).", "Together these used 27 vCPU-minutes."]}}